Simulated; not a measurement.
{"formula": "SrLa2Fe2O7", "space_group": "I4mm", "property": "band gap and magnetic moments under pressure", "method": {"name": "r²SCAN+U (U = 2.5 eV on Fe), from cells of slightly less and more volume with the shape and atoms relaxed, at 0 K", "program": "dft", "known_error": "In our tests of r²SCAN on nine mostly stiff crystals without moments, the gap's dE/d ln V was on average 1.0 eV from the measured one and its dE/dP 7 meV per GPa, though a soft crystal's error per GPa can be many times that, and those tests say nothing of a magnet's slopes."}, "notes": ["The remaining notes are on the crystal's structure and ground state.", "In our tests on oxides, the gap in r²SCAN with a U missed measured ones by 0.5 eV on average, and was about as often too wide as too narrow.", "r²SCAN+U can choose the wrong magnetic order, or give one to a crystal that really has none."], "caution": "Some of these results are doubtful; see the notes after them.", "values": {"gap_slope_with_pressure_meV_per_GPa": null, "gap_slope_with_log_volume_eV": null, "least_direct_gap_slope_with_log_volume_eV": null, "log_moment_slope_with_log_volume": 0.12, "hydrostatic_bulk_modulus_GPa": 162}, "structure": {"cell": {"a": 3.905, "c": 20.406}, "sites": [["Sr", "2a", 0, 0, 0], ["La", "2a", 0, 0, 0.177], ["La", "2a", 0, 0, 0.3654], ["Fe", "2a", 0, 0, 0.5821], ["Fe", "2a", 0, 0, 0.7787], ["O", "2a", 0, 0, 0.4805], ["O", "2a", 0, 0, 0.683], ["O", "2a", 0, 0, 0.882], ["O", "4b", 0, 0.5, 0.0903], ["O", "4b", 0, 0.5, 0.2815]], "relaxed_in": "r²SCAN+U (U = 2.5 eV on Fe)", "starting_structure": "a calculated one from the Materials Project"}, "ground_state": {"method": "r²SCAN+U", "program": "dft", "energy_above_hull_meV_per_atom": 31, "band_gap_eV": 2.68, "magnetic_order": "antiferromagnetic"}, "notes_on_the_results": {"notes": ["With 2% less and more volume (steps of 0.02 in ln V), and the shape and atoms relaxed, in the same magnetic order, the pressure changes by +3.39 and −3.09 GPa, which is a bulk modulus of 162 GPa. Each 1% of volume changes a by 0.33% and c by 0.34%.", "The r²SCAN+U gap changes by −51 meV when squeezed and by +22 meV when stretched. Those make no single slope. The squeezed side alone gives a dE/d ln V of 2.57 eV and the stretched side 1.08, and neither counts as a result.", "The least direct gap changes by −47 meV when squeezed and by +20 meV when stretched. Those make no single slope. The squeezed side alone gives a dE/d ln V of 2.34 eV and the stretched side 1.00, and neither counts as a result.", "The integral of the spin density's size, which is 0.74 μB per atom, changes by −0.24% when squeezed and by +0.23% when stretched, so d ln m/d ln V is 0.12."]}, "run_times": {"this_property": ["r²SCAN+U relaxation in a fixed cell, 6 runs (24 atoms, 128 k-points, spin-polarised): from 64 s (4 steps) to 3.3 min (5 steps) on 16 vCPUs (AMD EPYC), summing to 10 min.", "r²SCAN+U single point with band energies, 3 runs (24 atoms, 128 k-points, bands at 29 k-points, spin-polarised): 18 to 28 s each on 16 vCPUs (AMD EPYC), summing to 73 s.", "Together these used 3.1 vCPU-hours."]}}